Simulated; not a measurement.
{"material": "amorphous SiO₂/largely crystalline HfO₂ with an oxide layer of 50% Lu and 50% Pm", "family": "dipole layers between amorphous silica and largely crystalline hafnia", "design": {"dopant": "Lu", "codopant": "Pm", "share": 50}, "added_cations_1e14_per_cm2": {"Lu": 3.63, "Pm": 3.63}, "method": "Learned potentials made this structure. NEP89 quenched the two films, and PET-MAD relaxed them, and then, with every mass set to 25 u, melted the middle of the stack at 5000 K, held it at 3200 K for 4.5 ps, cooled it to 1400 K in 9 ps and then to 100 K, and relaxed it. r²SCAN in our DFT code at 500 eV (PAW, Γ point, dipole correction) then relaxed it for up to 12 steps, towards 0.12 eV/Å. Atoms tagged 0 stayed where the potentials put them, and those tagged 2 moved as one body. The undoped stacks' and crystalline oxides' values were calculated beforehand in our DFT code, with the same PAW files. A threshold shift is the vacuum step of a blank, which is the same stack with a layer of HfO₂, less this stack's. The learned potential is poor for open 4f shells, so it melted La in place of Pm, and only the DFT relaxation tells the two apart. There Pm is trivalent, with its 4f electrons held in the core, so their levels are left out of the gap.", "check_against_measurements": "This method missed its check: for six elements, differences between mean shifts were 0.32 V off, where 0.25 was allowed and predicting no change gives 0.44. That supports a large change's direction, and not its size. The other quantities are unchecked. No measured shift was compared for Lu. No measured shift was compared for Pm.", "limits": "There is no silicon channel, gate metal or fixed charge, and the layer was put at the interface by hand. The potentials have no explicit long-range electrostatics. PET-MAD's energies favour large dipoles more than r²SCAN's do, so it probably exaggerates differences between layers. The slab's free faces can set its gap. The melt's height is fixed by an assumed volume for each oxide, which the added thickness mostly repeats.", "note": "This is one small glass. Its step scatters from glass to glass by 0.6 to 1.2 V, depending on the layer, so only the mean of many is a prediction. A state's shares are as our DFT code divides it among the atoms, and another division would give other shares.", "caution": "Some of these results are doubtful; see the notes after them.", "zero_of_the_shifts": "The blank only adds HfO₂ to HfO₂, which should shift nothing, yet its vacuum step lies 0.26 ± 0.05 V from that of the stack with no layer, for an unknown cause. So the zero of these shifts is unsure by about that much, and those from the blank were mostly more negative than the measured ones.", "threshold_shift_of_all_cells_V": {"mean": -0.48, "standard_error": 0.073, "cells": 127, "mean_from_the_stack_with_no_layer": -0.215}, "r2SCAN": {"vacuum_step_hafnia_less_silica_eV": -1.468, "slab_gap_eV": 4.445, "highest_filled_state_shares": {"Si": 0.03, "O": 0.94, "Hf": 0.0, "Lu": 0.02, "Pm": 0.01}, "lowest_empty_state_shares": {"Si": 0.0, "O": 0.41, "Hf": 0.57, "Lu": 0.0, "Pm": 0.01}, "threshold_shift_V": -0.836, "largest_force_left_eV_per_angstrom": 0.115, "dopants": {"Lu": {"effective_coordination_number": 4.69, "oxygen_bond_angstrom": 2.172, "share_of_its_oxygens_on_Si": 0.72, "share_of_its_oxygens_on_Hf": 0.33}, "Pm": {"effective_coordination_number": 5.28, "oxygen_bond_angstrom": 2.375, "share_of_its_oxygens_on_Si": 0.65, "share_of_its_oxygens_on_Hf": 0.45}}, "Si_O_Si_bridges": 39, "oxygens_on_one_Si": 19, "O_O_bonds": 0}, "structure_from_the_learned_potentials": {"cell_angstrom": [10.5, 10.5, 29.0], "elements": "Si O Si Si Si O O Si O O Si O O O O O Si O Si O O O O Si O Si Si O O O O Si O O O Si Si Si O O O Si Si Si Si O Si O O O O O O Si O O Si O O O O O O O O O Si O O Si O O Hf Hf O O O O Hf O Hf O O O O O O O Hf O O O O Hf Hf O O O Hf Hf O O Hf Hf O O O Hf O O O O O O O Hf Hf O Hf O O O O O O O O Hf O Hf O Hf Hf O O Hf O Hf O Hf O Hf Hf O O Lu O O O Lu O Pm O Lu O Pm O O Lu O O Pm O Pm", "tags": "00010100000110000111010101100011010000111011011010101100001101001110101121222121112211121121222212212221221122112221221111221112121121122122111111111111111111111111", "positions_angstrom": [[4.517, 4.554, 6.1], [3.075, 4.313, 6.794], [4.161, 9.939, 6.117], [9.412, 10.465, 13.801], [8.043, 7.101, 6.183], [4.096, 0.552, 10.197], [4.951, 3.144, 5.444], [3.866, 0.668, 8.598], [1.1, 3.578, 8.46], [8.564, 9.489, 8.549], [5.426, 1.963, 6.461], [8.358, 1.103, 10.436], [8.886, 7.029, 11.632], [9.339, 2.092, 8.188], [1.422, 2.11, 6.353], [8.844, 5.83, 5.586], [1.598, 0.598, 6.934], [9.541, 8.843, 13.456], [4.096, 10.421, 11.715], [7.097, 3.515, 10.375], [9.036, 8.365, 6.245], [4.527, 4.005, 10.78], [6.899, 2.22, 7.026], [3.094, 1.064, 14.395], [2.257, 0.732, 8.412], [5.98, 4.689, 10.698], [8.541, 9.99, 10.122], [7.51, 6.721, 7.681], [4.508, 1.939, 7.815], [8.569, 0.456, 6.292], [0.875, 7.563, 11.973], [9.898, 8.21, 11.947], [5.689, 4.797, 7.207], [2.576, 5.656, 11.492], [2.621, 10.382, 5.898], [6.006, 6.187, 7.979], [9.541, 4.578, 6.302], [8.461, 1.982, 6.807], [3.937, 8.833, 11.767], [5.908, 5.861, 9.555], [9.876, 9.391, 10.817], [9.264, 9.726, 7.082], [3.228, 4.111, 11.756], [1.424, 6.172, 12.562], [1.624, 3.633, 6.907], [5.569, 0.332, 12.314], [6.779, 9.793, 12.49], [5.227, 0.574, 5.646], [5.42, 2.481, 18.234], [0.638, 4.596, 6.043], [2.153, 3.0, 11.406], [5.017, 7.252, 7.259], [2.219, 6.527, 13.94], [5.352, 6.071, 16.716], [9.304, 4.631, 7.936], [4.519, 5.859, 5.109], [5.155, 7.275, 5.632], [0.322, 10.137, 7.126], [1.889, 2.274, 14.504], [8.607, 3.002, 12.514], [6.736, 7.377, 5.248], [7.379, 3.223, 16.389], [4.384, 8.617, 5.211], [4.37, 9.854, 7.757], [7.313, 9.39, 11.0], [9.723, 3.381, 10.4], [8.316, 2.619, 10.974], [8.979, 3.137, 5.785], [6.393, 5.411, 12.086], [10.008, 3.449, 8.821], [3.645, 4.255, 13.316], [7.774, 0.169, 13.5], [3.657, 2.844, 22.37], [1.959, 6.502, 19.702], [8.901, 1.434, 21.885], [3.66, 1.472, 23.845], [1.91, 3.962, 22.068], [1.949, 5.007, 18.136], [0.159, 2.848, 22.366], [7.238, 9.19, 16.305], [5.349, 1.069, 19.692], [7.258, 5.25, 20.012], [5.406, 1.434, 21.884], [3.655, 6.732, 23.816], [3.647, 5.255, 19.98], [0.162, 0.017, 20.135], [5.165, 6.944, 15.266], [1.912, 9.219, 22.056], [7.163, 3.707, 18.63], [3.613, 2.559, 20.161], [7.158, 4.293, 23.889], [0.156, 7.806, 20.262], [3.654, 4.29, 23.891], [0.161, 8.102, 22.337], [5.406, 5.44, 23.454], [8.906, 3.959, 22.074], [0.162, 5.328, 19.91], [3.664, 9.528, 23.875], [8.911, 0.178, 23.462], [0.079, 9.055, 18.678], [5.406, 3.96, 22.079], [0.16, 4.292, 23.883], [7.161, 8.099, 22.341], [3.706, 3.885, 18.528], [0.157, 6.732, 23.808], [5.403, 6.687, 21.862], [0.014, 3.719, 16.295], [8.902, 6.404, 19.748], [5.415, 9.217, 22.06], [1.91, 6.692, 21.858], [1.923, 2.493, 18.048], [9.604, 0.434, 15.338], [7.155, 1.474, 23.846], [0.162, 9.53, 23.875], [0.16, 1.473, 23.836], [8.908, 1.132, 19.822], [3.662, 8.1, 22.338], [7.155, 6.732, 23.817], [8.664, 4.636, 16.099], [3.686, 7.753, 20.164], [1.676, 7.814, 18.157], [3.565, 0.064, 19.557], [8.902, 6.689, 21.859], [7.164, 9.529, 23.88], [5.613, 10.34, 17.932], [6.996, 5.926, 16.534], [8.971, 7.77, 18.243], [1.909, 5.44, 23.447], [7.131, 2.522, 20.238], [7.155, 2.846, 22.372], [0.282, 2.598, 20.19], [7.291, 9.13, 18.356], [8.908, 5.44, 23.449], [7.141, 0.028, 19.933], [1.366, 10.481, 17.926], [5.413, 0.178, 23.464], [1.914, 1.436, 21.883], [0.231, 3.837, 18.514], [8.91, 9.217, 22.057], [1.913, 0.178, 23.461], [4.136, 4.931, 16.516], [1.879, 1.182, 19.716], [5.361, 6.489, 19.79], [7.041, 7.819, 20.041], [8.61, 5.851, 14.519], [7.268, 7.576, 15.031], [8.952, 5.016, 18.066], [2.442, 0.011, 15.48], [10.363, 0.772, 12.828], [0.532, 2.686, 12.579], [4.547, 1.437, 15.006], [6.582, 1.027, 15.862], [0.363, 4.952, 12.885], [8.542, 5.255, 12.54], [5.521, 4.979, 18.349], [4.474, 6.97, 12.905], [8.956, 10.298, 18.211], [6.414, 8.428, 13.272], [0.823, 1.274, 16.249], [3.093, 0.628, 12.818], [8.982, 2.53, 18.403], [3.474, 9.25, 17.546], [5.142, 7.342, 17.844], [2.317, 4.616, 15.218]]}, "structure_after_r2SCAN": {"cell_angstrom": [10.5, 10.5, 29.0], "elements": "Si O Si Si Si O O Si O O Si O O O O O Si O Si O O O O Si O Si Si O O O O Si O O O Si Si Si O O O Si Si Si Si O Si O O O O O O Si O O Si O O O O O O O O O Si O O Si O O Hf Hf O O O O Hf O Hf O O O O O O O Hf O O O O Hf Hf O O O Hf Hf O O Hf Hf O O O Hf O O O O O O O Hf Hf O Hf O O O O O O O O Hf O Hf O Hf Hf O O Hf O Hf O Hf O Hf Hf O O Lu O O O Lu O Pm O Lu O Pm O O Lu O O Pm O Pm", "tags": "00010100000110000111010101100011010000111011011010101100001101001110101121222121112211121121222212212221221122112221221111221112121121122122111111111111111111111111", "positions_angstrom": [[4.517, 4.554, 6.1], [3.075, 4.313, 6.794], [4.161, 9.939, 6.117], [9.418, 10.381, 13.694], [8.043, 7.101, 6.183], [4.118, 0.509, 10.172], [4.951, 3.144, 5.444], [3.866, 0.668, 8.598], [1.1, 3.578, 8.46], [8.564, 9.489, 8.549], [5.426, 1.963, 6.461], [8.36, 1.1, 10.428], [8.96, 7.005, 11.413], [9.339, 2.092, 8.188], [1.422, 2.11, 6.353], [8.844, 5.83, 5.586], [1.598, 0.598, 6.934], [9.568, 8.77, 13.319], [4.086, 10.309, 11.651], [7.182, 3.561, 10.375], [9.036, 8.365, 6.245], [4.593, 3.941, 10.728], [6.899, 2.22, 7.026], [3.173, 1.018, 14.254], [2.257, 0.732, 8.412], [6.009, 4.685, 10.674], [8.573, 9.994, 10.098], [7.51, 6.721, 7.681], [4.508, 1.939, 7.815], [8.569, 0.456, 6.292], [0.934, 7.539, 11.832], [9.955, 8.178, 11.805], [5.689, 4.797, 7.207], [2.669, 5.647, 11.376], [2.621, 10.382, 5.898], [6.006, 6.187, 7.979], [9.541, 4.578, 6.302], [8.461, 1.982, 6.807], [3.918, 8.728, 11.696], [5.907, 5.866, 9.552], [9.936, 9.416, 10.744], [9.264, 9.726, 7.082], [3.268, 4.083, 11.659], [1.506, 6.169, 12.435], [1.624, 3.633, 6.907], [5.552, 0.222, 12.262], [6.771, 9.701, 12.401], [5.227, 0.574, 5.646], [5.361, 2.386, 17.932], [0.638, 4.596, 6.043], [2.199, 2.978, 11.282], [5.017, 7.252, 7.259], [2.278, 6.526, 13.823], [5.284, 5.952, 16.443], [9.304, 4.631, 7.936], [4.519, 5.859, 5.109], [5.155, 7.275, 5.632], [0.322, 10.137, 7.126], [1.979, 2.238, 14.375], [8.653, 2.979, 12.522], [6.736, 7.377, 5.248], [7.365, 3.035, 16.117], [4.384, 8.617, 5.211], [4.37, 9.854, 7.757], [7.346, 9.352, 10.926], [9.755, 3.367, 10.408], [8.348, 2.599, 10.987], [8.979, 3.137, 5.785], [6.401, 5.424, 12.059], [10.008, 3.449, 8.821], [3.645, 4.243, 13.222], [7.771, 0.079, 13.41], [3.597, 2.687, 22.062], [1.902, 6.384, 19.383], [8.84, 1.276, 21.577], [3.599, 1.314, 23.536], [1.85, 3.804, 21.76], [1.879, 4.913, 17.809], [0.098, 2.69, 22.057], [7.21, 9.108, 16.049], [5.29, 0.961, 19.381], [7.216, 5.115, 19.693], [5.346, 1.276, 21.576], [3.595, 6.574, 23.507], [3.58, 5.123, 19.672], [0.106, -0.123, 19.854], [5.141, 6.849, 15.017], [1.852, 9.061, 21.748], [7.095, 3.588, 18.316], [3.561, 2.422, 19.861], [7.098, 4.135, 23.581], [0.093, 7.671, 19.944], [3.594, 4.132, 23.582], [0.1, 7.944, 22.028], [5.346, 5.282, 23.146], [8.846, 3.802, 21.765], [0.103, 5.199, 19.614], [3.603, 9.37, 23.566], [8.85, 0.02, 23.154], [0.027, 8.942, 18.376], [5.345, 3.802, 21.77], [0.1, 4.135, 23.575], [7.1, 7.941, 22.032], [3.639, 3.767, 18.223], [0.097, 6.574, 23.5], [5.343, 6.529, 21.554], [0.005, 3.595, 15.984], [8.846, 6.279, 19.428], [5.355, 9.059, 21.751], [1.85, 6.534, 21.55], [1.874, 2.391, 17.772], [9.616, 0.295, 15.234], [7.095, 1.316, 23.538], [0.102, 9.372, 23.566], [0.099, 1.316, 23.527], [8.847, 1.005, 19.522], [3.602, 7.942, 22.03], [7.095, 6.575, 23.509], [8.628, 4.467, 15.807], [3.628, 7.622, 19.869], [1.66, 7.731, 17.873], [3.515, -0.07, 19.254], [8.842, 6.531, 21.551], [7.104, 9.371, 23.572], [5.552, 10.252, 17.618], [6.928, 5.743, 16.249], [8.91, 7.652, 17.929], [1.849, 5.282, 23.139], [7.064, 2.391, 19.924], [7.095, 2.688, 22.063], [0.235, 2.464, 19.891], [7.229, 9.02, 18.082], [8.847, 5.282, 23.141], [7.064, -0.099, 19.645], [1.335, 10.37, 17.67], [5.352, 0.02, 23.155], [1.853, 1.278, 21.575], [0.176, 3.725, 18.235], [8.85, 9.059, 21.749], [1.853, 0.02, 23.152], [4.051, 4.836, 16.235], [1.822, 1.049, 19.43], [5.294, 6.37, 19.485], [6.984, 7.68, 19.742], [8.673, 5.79, 14.314], [7.28, 7.454, 14.838], [8.919, 4.902, 17.745], [2.553, -0.04, 15.351], [10.37, 0.741, 12.764], [0.6, 2.641, 12.487], [4.64, 1.386, 14.778], [6.572, 0.898, 15.656], [0.464, 4.928, 12.762], [8.611, 5.237, 12.331], [5.454, 4.878, 18.051], [4.504, 6.877, 12.807], [8.89, 10.182, 17.95], [6.409, 8.308, 13.116], [0.849, 1.204, 16.028], [3.067, 0.557, 12.699], [8.943, 2.426, 18.13], [3.417, 9.177, 17.317], [5.055, 7.244, 17.552], [2.23, 4.585, 15.014]]}, "notes_on_the_results": {"known_limit": "Where our DFT code holds a lanthanide's 4f shell in the core, it uses pslibrary's PAW files with an added f projector. That projector was set by agreement with VASP, so a repeat in VASP isn't wholly independent. "}, "run_times": ["melt and quench of 2 cells with the learned potential PET-MAD, 64 runs (164 atoms): 2,799 to 5,466 s each on 4 vCPUs (AMD EPYC, Intel Xeon).", "r²SCAN relaxation in our DFT code, 128 runs (164 atoms): 192 to 1,588 s each on 16 vCPUs (AMD EPYC, Intel Xeon).", "HSE06 single point in our DFT code, 4 runs (164 atoms): 889 to 1,066 s each on 16 vCPUs (Intel Xeon)."]}